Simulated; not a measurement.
{"formula": "C", "space_group": "Fd-3m", "property": "an insulator's quasiparticle gap, as photoemission measures it", "method": {"name": "G₀W₀, starting from the crystal as relaxed in r²SCAN", "program": "dft", "settings": {"start": "HSE06"}, "as_run": ["G₀W₀ from HSE06, by the DFT code, on the structure that r²SCAN relaxed in the DFT code, with the screening's full dependence on frequency and without spin–orbit coupling or phonons."], "by_quantity": ["band gap, least direct gap: G₀W₀ from HSE06"], "in_general": "One step of many-body perturbation theory corrects a starting functional's band edges for screened exchange and correlation. Excitons, phonons and spin–orbit coupling, which usually lower absorption edges, are left out. Started from r²SCAN it averaged 0.1 eV above 24 simple solids' measured gaps, and started from HSE06 0.3, scattering by 0.2. From r²SCAN, shallow filled d levels left gaps too narrow, by 1.4 eV in CuCl and 0.5 in ZnO, probably partly because our basis is incomplete. The DFT code calculates the quasiparticle levels. Our own scripts extrapolate them in plane waves and k-points, interpolate the corrections onto the crystal's denser bands, and for heavy atoms may estimate spin–orbit coupling from its effect in r²SCAN."}, "notes": ["G₀W₀ from HSE06, by the DFT code, on the structure that r²SCAN relaxed in the DFT code, with the screening's full dependence on frequency and without spin–orbit coupling or phonons."], "values": {"band_gap_by_G₀W₀_from_HSE06_in_eV": 6.01, "least_direct_gap_by_G₀W₀_from_HSE06_in_eV": 7.92, "excess_of_the_least_direct_gap_over_the_band_gap_by_G₀W₀_from_HSE06_in_eV": 1.91}, "structure": {"origin_choice": 2, "cell": {"a": 3.56}, "sites": [["C", "8a", 0.125, 0.125, 0.125]], "relaxed_in": "r²SCAN", "starting_structure": "a measured one from the Crystallography Open Database"}, "notes_on_the_results": {"notes": ["Band gap by G₀W₀: 6.01 eV, indirect, from Γ to a point near k = (0.75, 0, 0). The least direct gap is 7.92 eV, at Γ. Here k is in the reciprocal axes of the conventional cell.", "In HSE06, G₀W₀'s two edge states lie 5.30 eV apart. With bare exact exchange in place of HSE06's exchange and correlation they would lie 12.1 eV apart, so screening takes back 6.1 eV. The quasiparticles' weights Z are 0.85 at the top and 0.86 at the bottom.", "Convergence: 512 k-points, with the screening and the empty bands cut off at 100 eV, give an unconverged 5.68 eV. Extrapolating the mesh, from 216 and 512 points, changes that by 0.00 eV. Extrapolating the basis, by runs with harder PAW files and cutoffs of up to 600 eV on a coarser mesh, from r²SCAN, changes it by +0.33 eV. The numerical error is about ±0.06 eV, mostly from the basis."], "on_the_method": {"caveats": ["The numerical error is about ±0.06 eV, mostly from the basis."], "uncertainty_of_the_calculation": {"band gap": "0.06 eV"}}}, "run_times": {"this_calculation": ["G₀W₀@HSE06 quasiparticle energies with their ground state, 2 runs (2 atoms, 30 bands, 100 eV screening cutoff): 15 s (8×8×8 k-mesh) and 30 s (6×6×6 k-mesh) on 4 vCPUs (Intel Xeon).", "G₀W₀@r²SCAN quasiparticle energies with their ground state, 4 runs (2 atoms, 3×3×3 k-mesh): from 1 s (30 bands, 100 eV screening cutoff) to 11 s (381 bands, 600 eV screening cutoff) on 4 vCPUs (Intel Xeon), summing to 23 s.", "r²SCAN single point with band energies (2 atoms, 9×9×9 k-mesh, bands at 12 k-points): 1 s on 4 vCPUs (Intel Xeon).", "Together these used 4.6 vCPU-minutes."]}}